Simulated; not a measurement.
{"formula": "Sr5Mg4Ga4", "space_group": "I4/m", "property": "magnetic ground state among collinear orders", "method": {"name": "r²SCAN", "program": "dft", "known_error": "On metals with no moment on V to Ni or in an f shell in our tests, it told rightly whether a magnet has a net moment or is an antiferromagnet in 4 of 7, gave moments to 7 of 18 that have no magnetic order, and made weak magnets' moments several times too large. Its competing phases and elements may have used any of our builds. Put on one zero, their energies agreed within 0.13 meV per atom in nine of ten, but about one magnetic run in fifty ended in another state."}, "notes": ["The moments are spins alone, and a site's is that within a sphere whose radius is about 0.4 of its atom's shortest bond.", "A label such as Sr1 counts that element's sites, in the structure's order."], "caution": "Some of these results are doubtful; see the notes after them.", "values": {"magnetic_order": "ferromagnetic", "kind_of_order_is_decided_in_this_method": false, "net_moment_μB_per_formula_unit": 0.4, "magnetisation_T": 0.012, "site_moments_μB": {"Sr1": -0.07, "Ga": 0.09}, "spin_polarisation_at_fermi_level_percent": -25, "list_of_orders": [{"order": "parallel spins", "energy_meV_per_magnetic_atom": 0}, {"order": "no moments", "energy_meV_per_magnetic_atom": 10.1}]}, "structure": {"cell": {"a": 12.656, "c": 4.71}, "sites": [["Sr", "2a", 0, 0, 0], ["Sr", "8h", 0.2937, 0.3645, 0], ["Mg", "8h", 0.1053, 0.5718, 0], ["Ga", "8h", 0.0501, 0.2659, 0]], "relaxed_in": "r²SCAN", "starting_structure": "a calculated one from the Alexandria database"}, "ground_state": {"method": "r²SCAN", "program": "dft", "energy_above_hull_meV_per_atom": 43}, "notes_on_the_results": {"notes": ["By their coarse meshes of k-points, the list's energies can be several meV off.", "The polarisation is averaged over about 0.1 eV, and is negative since it favours the minority spin.", "The magnetic order is undecided, since no order with opposed spins was tried. The values are for parallel spins. DFT often gives a metal weak moments that the real one lacks, so this one's may not be real.", "This is the lowest state found from two collinear starts. The list's distances and energies, per magnetic atom, are from rougher runs with fewer k-points, on the structure relaxed from parallel spins. With the two compared states relaxed and with the full k-points, the best other state lies 10.7 meV per magnetic atom higher. The atoms that count as magnetic here are 1/5 of the Sr and all of the Ga."]}}